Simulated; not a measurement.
{"formula": "Y4MgAg2Zn", "space_group": "R-3m", "property": "surface energy and work function", "of": {"face": "(1 0 -1 1)", "termination": "half a plane of Mg, with Y at 0.58 Å beneath it as cut"}, "method": {"name": "r²SCAN on a slab", "program": "dft", "known_error": "In our r²SCAN tests, work functions were 0.2 eV too low on average and up to 0.7 (37 faces of 16 crystals), and five elements' mean surface energies within 21% of measurement; compounds' are untested."}, "notes": ["The surface stress is rough: in our test on one face of a metal, it went from 0.8 to 1.9 N/m with the mesh and the thickness.", "The cut leaves half of one plane on each side, and a face that ends in a whole plane can have very different values.", "The cut breaks 13.5 Y–Ag (3.07 to 3.29 Å), 9.0 Y–Mg (3.22 to 3.31 Å), 9.0 Y–Y (3.50 to 3.65 Å), 6.8 Mg–Ag (3.55 Å) and 4.5 Y–Zn (3.12 Å) bonds per nm², for the two new faces together.", "The slab is bare and stoichiometric. A learned potential (PET-OMat) chose its cut and starting positions, from which r²SCAN relaxed it. A reconstruction may have been missed, and no other thickness was tried."], "structure": {"cell": {"a": 5.173, "c": 25.323}, "sites": [["Y", "6c", 0, 0, 0.1307], ["Y", "6c", 0, 0, 0.3812], ["Mg", "3a", 0, 0, 0], ["Ag", "6c", 0, 0, 0.2574], ["Zn", "3b", 0, 0, 0.5]], "relaxed_in": "r²SCAN", "starting_structure": "a calculated one from the Alexandria database", "slab": {"atoms": 48, "thickness_A": 13.2, "surface_cell": {"a": 5.17, "b": 17.14, "gamma": 90.0}}}, "values": {"surface_energy_J_per_m2": 1.16, "work_function_eV": 3.1, "tensile_surface_stress_averaged_over_directions_N_per_m": 1.1, "outer_atoms_move_out_from_slab_middle_A": {"Mg": -0.01}}, "ground_state": {"method": "r²SCAN", "program": "dft", "energy_above_hull_meV_per_atom": 25, "magnetic_order": "none"}, "notes_on_the_results": {"notes": ["Another cut of this face gives 1.18 J/m², as the mean of its two sides."]}, "run_times": {"this_property": ["The learned potential PET-OMat, first guess at the structure, which DFT may not use (8 atoms): 9 s on 4 vCPUs (Intel Xeon).", "The learned potential PET-OMat, screening and relaxations of candidate slabs, 3 runs (at most 112 atoms): from 34 s (1 face) to 3.1 min (14 faces) on 16 vCPUs (AMD EPYC), summing to 4.5 min.", "r²SCAN relaxation in a fixed cell, 5 runs (cell with vacuum): from 10 s (16 atoms, 49 k-points, 4 steps) to 2.5 min (24 atoms, 49 k-points, 5 steps) on 16 vCPUs, summing to 7.0 min.", "r²SCAN single point, 9 runs: from 15 s (16 atoms, 121 k-points, cell with vacuum) to 2.0 min (16 atoms, 616 k-points) on 16 vCPUs, summing to 8.8 min.", "r²SCAN single point (8 atoms, 968 k-points): 2.1 min on 4 vCPUs (Intel Xeon).", "Together these used 5.6 vCPU-hours.", "These runs were for 5 cuts of its faces together."]}}